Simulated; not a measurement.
{"formula": "Rb2Th2S5", "space_group": "Cmce", "property": "refractive index and optical absorption", "method": {"name": "r²SCAN+rVV10 by independent particles, moved to HSE06's gap, without excitons, local fields, phonons or spin–orbit coupling", "program": "dft", "known_error": "In our tests on 54 crystals with direct gaps over 1.2 eV, it missed the refractive index measured below the gap by 3% on average, while Abbe numbers were about a quarter too high, and absorption near the edge was often only half the measured."}, "notes": ["The onsets share the error of HSE06's gap. In our tests on 150 semiconductors to which it gave 1 to 4 eV, HSE06 missed the measured gap by 0.3 eV on average, and was up to about 1 eV too narrow in ionic ones.", "Coordinates of k are in the reciprocal axes of the conventional cell.", "The remaining notes are on the crystal's structure and ground state.", "The gap in r²SCAN+rVV10 is typically 20 to 30% too narrow, by our tests.", "With spin–orbit coupling a gap in r²SCAN+rVV10 is usually too narrow, so it needn't be nearer the real one than the gap without."], "caution": "Some of these results are doubtful; see the notes after them.", "structure": {"cell": {"a": 15.896, "b": 7.874, "c": 7.88}, "sites": [["Rb", "8d", 0.2074, 0, 0], ["Th", "8f", 0, 0.1648, 0.3352], ["S", "4a", 0, 0, 0], ["S", "16g", 0.1103, 0.1444, 0.6442]], "relaxed_in": "r²SCAN+rVV10", "starting_structure": "a calculated one from the Alexandria database"}, "values": {"refractive_index_at_long_wavelengths": 2.36, "electronic_permittivity": 5.58, "refractive_index_at_589_nm": 2.52, "refractive_index_at_589_nm_by_polarisation": {"along a": 2.32, "along b": 2.62, "along c": 2.62}, "birefringence_at_long_wavelengths": 0.216, "birefringence_at_589_nm": 0.303, "abbe_number": null, "onset_of_direct_absorption_at_1_per_μm_eV": 3.07, "onset_above_band_gap_eV": 1.07, "onset_of_direct_absorption_at_10_per_μm_eV": 3.43, "direct_absorption_at_589_nm_per_μm": 0.8, "efficiency_of_an_ideal_solar_cell_0.5_μm_thick_by_direct_absorption_percent": 11.8}, "ground_state": {"method": "r²SCAN+rVV10", "program": "dft", "energy_above_hull_meV_per_atom": 4, "magnetic_order": "none"}, "notes_on_the_results": {"notes": ["Every transition is moved up by 0.45 eV, which makes the least direct gap 2.00 eV, as in HSE06. That is also its band gap, to within 0.02 eV.", "The transition across r²SCAN+rVV10's least direct gap, at the zone-boundary point k = (1, 0, 0), is weak: its Kane energy 2|p|²/m is 0.17 eV, as a mean over polarisations (0.00 along a, 0.27 along b and 0.24 along c). That is summed over the 2 transitions within about 0.03 eV of the lowest. The first transition at that point whose mean Kane energy is 1 eV or more lies 1.46 eV higher.", "Direct absorption that is under 1 per μm, but can still matter in a thick piece, begins at the least direct gap of 2.00 eV.", "Some polarisation reaches 1 per μm at 2.06 eV, but from 2.31 to 3.04 eV none does, and only at 3.11 eV do they all. By axis, it is first reached at 3.04 eV along a, 2.06 eV along b and 2.06 eV along c. In between, the strongest absorption falls back to 0.86 per μm, at 2.74 eV.", "Up to 9 eV, the mean ε₂, smoothed by 0.1 eV, has peaks of 7.2 at 5.0 eV, 6.3 at 6.4 eV and 8.2 at 7.6 eV.", "Light of 589 nm lies above the direct gap, so the index there is the real part of a complex one, which we haven't tested and which can change fast with the wavelength. The mean index rises by 0.1011 from 656 to 486 nm, for an Abbe number of 15.0, which doesn't count, since the crystal absorbs at or near those wavelengths.", "Sunlight (AM1.5G) offers 14.8 mA/cm² above the band gap of 1.99 eV, of which a film 500 nm thick on a mirror, with no reflection at its front, absorbs 7.6. With only the radiative loss of a perfect absorber with that gap, a film's efficiency would be 11.8%.", "Spin–orbit coupling, which is left out, narrows the least direct gap by 0.13 eV, and may move the onsets by as much.", "A weaker band lies below the main absorption, and the onset at 1 per μm may be either's."]}, "run_times": {"this_property": ["HSE06 single point with band energies (18 atoms, 3×3×3 k-mesh, bands at 5 k-points): 23 s on 16 vCPUs (AMD EPYC).", "r²SCAN+rVV10 single point with independent-particle optics (18 atoms, 36 k-points, 208 bands, k·p interpolation between the k-points): 3.9 min on 4 vCPUs (Intel Xeon).", "r²SCAN+rVV10 single point with independent-particle optics (18 atoms, 36 k-points, 1 k-point for the optics, 81 empty bands): 93 s on 4 vCPUs (Intel Xeon).", "Together these used 28 vCPU-minutes."]}}